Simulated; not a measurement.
{"formula": "Cs2Pb2USe6", "space_group": "C2/m", "property": "electric field gradients and quadrupole couplings", "method": {"name": "r²SCAN+rVV10", "program": "dft", "known_error": "In our tests on 74 crystals, 83 quadrupole couplings of various elements lay typically 10% from the measured ones, and within 25% four times in five, though small ones can be far off."}, "notes": ["The gradients are for atoms at rest. Vzz is the tensor's principal value of largest size. A coupling is the size of eQVzz/h, for the isotope's tabulated quadrupole moment Q (Stone, IAEA, INDC(NDS)-0833, 2021). A site's number counts its element's sites in the structure's order. The gradients are calculated with harder PAW data than usual, which can change the gradients at elements other than U by about a tenth.", "Spin–orbit coupling is left out, which can move the gradients at and beside Pb and U. In our tests it moved some heavy elements' by next to nothing, and Bi's in Bi₂Se₃ by over half.", "The remaining notes are on the crystal's structure and ground state.", "Without spin–orbit coupling, the gap in r²SCAN+rVV10 of a compound of Pb, Bi or Po can be far wider than the real one, as it is in PbTe and Bi₂Te₃.", "With spin–orbit coupling a gap in r²SCAN+rVV10 is usually too narrow, so it needn't be nearer the real one than the gap without."], "values": {"sites": {"Cs": {"Vzz_1e21_V_per_m2": -9.16, "asymmetry": 0.48, "isotope": "133Cs", "quadrupole_coupling_size_MHz": 0.76, "highest_NQR_line_MHz": 0.159}, "Pb": {"Vzz_1e21_V_per_m2": -4.1, "asymmetry": 0.58}, "U": {"Vzz_1e21_V_per_m2": 6.4, "asymmetry": 0.38, "Vzz_axis": "at 54° to its shortest bond (to Se)"}, "Se1": {"Vzz_1e21_V_per_m2": -6.6, "asymmetry": 0.22}, "Se2": {"Vzz_1e21_V_per_m2": -7.48, "asymmetry": 0.35}}}, "structure": {"cell": {"a": 7.457, "b": 12.813, "c": 8.729, "beta": 108.13}, "sites": [["Cs", "4g", 0, 0.1781, 0], ["Pb", "4h", 0, 0.3315, 0.5], ["U", "2c", 0, 0, 0.5], ["Se", "4i", 0.2284, 0, 0.314], ["Se", "8j", 0.2189, 0.1486, 0.6886]], "relaxed_in": "r²SCAN+rVV10", "starting_structure": "a calculated one from the Alexandria database"}, "ground_state": {"method": "r²SCAN+rVV10", "program": "dft", "energy_above_hull_meV_per_atom": 22, "magnetic_order": "none"}, "run_times": {"this_property": ["r²SCAN+rVV10 single point with electric field gradients (11 atoms, 100 k-points, 800 eV cutoff): 84 s on 16 vCPUs (Intel Xeon)."]}}